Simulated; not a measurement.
{"formula": "Ni2HfSn", "space_group": "P6_3/mmc", "property": "band gap", "method": {"name": "HSE06, without phonons or spin–orbit coupling", "program": "our DFT code", "known_error": "In our tests HSE06 closed several narrow gaps, of up to 0.3 eV, and an optical one of 0.75 eV. A zero can also be false where the real crystal has a lower symmetry."}, "structure": {"cell": {"a": 4.228, "c": 8.051}, "sites": [["Ni", "4f", "1/3", "2/3", 0.5915], ["Hf", "2c", "1/3", "2/3", 0.25], ["Sn", "2a", 0, 0, 0]], "relaxed_in": "r²SCAN", "starting_structure": "a calculated one from the Open Quantum Materials Database"}, "values": {"band_gap_eV": 0.0, "band_gap_with_spin_orbit_eV": null}, "measured": ["Measured on HfNi2Sn (Heusler, Fm-3m): band gap 0 eV (a metal, no gap)."], "ground_state": {"method": "r²SCAN", "program": "our DFT code", "energy_above_hull_meV_per_atom": 46, "band_gap_eV": 0.0, "band_gap_with_spin_orbit_eV": 0.0, "magnetic_order": "none"}, "notes_on_the_results": {"notes": ["HSE06 with spin–orbit coupling wasn't run, since so plain a metal would have no gap with it either.", "The remaining notes are on the crystal's structure and ground state.", "An estimate puts this formula's other structure higher. It rests on a stored DFT result in VASP's r²SCAN, shifted by a fit to the scale of our DFT code's r²SCAN. Only the shift depends on a structure that a learned potential relaxed."]}, "run_times": {"this_property": ["Our DFT code, HSE06 single point with band energies (8 atoms, 196 k-points, bands at 7 k-points): 31 s on 16 vCPUs (AMD EPYC)."]}}